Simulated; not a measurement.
{"series": "β-Hydride elimination from Et in MCpEt3, in the gas", "what_changes": "the central atom, M", "about": "These values are gathered from the members' own records, and the series may have further members that aren't given here. A pair of members is compared in the methods that have both. The methods disagree on it if two put it in opposite orders, each by more than any stated margin, and it's otherwise too close to tell if one is within that margin. Signs are counted likewise. A percentage is null where the mean size is within the margin. Agreement between methods doesn't show that they're right.", "quantities": [{"quantity": "the reaction's enthalpy at 298 K, in kJ/mol", "methods_and_checks": ["Single points, in Gaussian bases, on PBE0-D3(BJ) structures, with shared vibrational and spin–orbit terms. CCSD(T) is in a triple-zeta basis, with MP2's correction to quadruple zeta. A member may never have been made. The check that follows covers only the members that are marked as within it. On 16 measured enthalpies of reductive elimination (of H2, CH4, SiH4 or a halogen, mostly from groups 13 and 14), ωB97M-V is off by a mean of 11 kJ/mol (3.7%), and passes the marks that were set beforehand."], "members": [{"member": "TiCpEt3", "ωB97M-V": 120.4, "PBE0-D3(BJ)": 130.9, "r²SCAN-D4": 123.0, "ωB97M(2)": 116.2, "CCSD(T)": 115.3}, {"member": "HfCpEt3", "ωB97M-V": 116.0, "PBE0-D3(BJ)": 126.3, "r²SCAN-D4": 117.6, "ωB97M(2)": 112.7, "CCSD(T)": 111.1}], "agreement": {"margin": 4.0, "all methods": {"on_each_member's_sign": {"agree": 2, "disagree": 0}, "on_each_pair's_order": {"agree": 0, "disagree": 0, "too_close_to_tell": 1}}, "PBE0-D3(BJ) against ωB97M-V": {"on_each_member's_sign": {"agree": 2, "disagree": 0}, "on_each_pair's_order": {"agree": 1, "disagree": 0}, "mean_difference": 10.4, "mean_absolute_difference_as_percent_of_the_mean_size": 8.8, "mean_absolute_difference_in_changes_between_members_as_percent_of_their_mean_size": 4.5}, "r²SCAN-D4 against ωB97M-V": {"on_each_member's_sign": {"agree": 2, "disagree": 0}, "on_each_pair's_order": {"agree": 1, "disagree": 0}, "mean_difference": 2.1, "mean_absolute_difference_as_percent_of_the_mean_size": 1.8, "mean_absolute_difference_in_changes_between_members_as_percent_of_their_mean_size": 22.7}, "ωB97M(2) against ωB97M-V": {"on_each_member's_sign": {"agree": 2, "disagree": 0}, "on_each_pair's_order": {"agree": 0, "disagree": 0, "too_close_to_tell": 1}, "mean_difference": -3.75, "mean_absolute_difference_as_percent_of_the_mean_size": 3.2, "mean_absolute_difference_in_changes_between_members_as_percent_of_their_mean_size": 20.5}, "CCSD(T) against ωB97M-V": {"on_each_member's_sign": {"agree": 2, "disagree": 0}, "on_each_pair's_order": {"agree": 1, "disagree": 0}, "mean_difference": -5.0, "mean_absolute_difference_as_percent_of_the_mean_size": 4.2, "mean_absolute_difference_in_changes_between_members_as_percent_of_their_mean_size": 4.5}}}, {"quantity": "the saddle point's enthalpy over the separate reactants at 298 K, in kJ/mol", "methods_and_checks": ["Single points, in Gaussian bases, on PBE0-D3(BJ) structures, with shared vibrational and spin–orbit terms. CCSD(T) is in a triple-zeta basis, with MP2's correction to quadruple zeta. A member may never have been made. The check that follows covers only the members that are marked as within it. A check on 9 measured activation energies (of β-hydride elimination from alkyls of B, Al and Ga, and of the decay of SiH4, Si2H6 and GeH4) missed its marks, as only 5 gave a saddle in PBE0. With ωB97M-V added for such saddles, 9 of the same cases give one, and ωB97M-V is off by a mean of 10 kJ/mol (6.3%), and most on Si2H6, whose saddle lies under its products. Its changes between like molecules are 83% off, and too few are clear for a verdict."], "members": [{"member": "TiCpEt3", "ωB97M-V": 126.8, "PBE0-D3(BJ)": 140.5, "r²SCAN-D4": 134.6, "ωB97M(2)": 126.0, "CCSD(T)": 123.9}, {"member": "HfCpEt3", "note": "PBE0-D3(BJ) gave no saddle here that could be followed down to both sides, so for this barrier the structures and vibrations of the saddle and the reactants are ωB97M-V's. In enthalpy the saddle lies below the separate products, so parting those takes more than this barrier.", "ωB97M-V": 109.6, "PBE0-D3(BJ)": 115.3, "r²SCAN-D4": 105.4, "ωB97M(2)": 105.9, "CCSD(T)": 108.2}], "agreement": {"margin": 4.0, "all methods": {"on_each_member's_sign": {"agree": 2, "disagree": 0}, "on_each_pair's_order": {"agree": 1, "disagree": 0}}, "PBE0-D3(BJ) against ωB97M-V": {"on_each_member's_sign": {"agree": 2, "disagree": 0}, "on_each_pair's_order": {"agree": 1, "disagree": 0}, "mean_difference": 9.7, "mean_absolute_difference_as_percent_of_the_mean_size": 8.2, "mean_absolute_difference_in_changes_between_members_as_percent_of_their_mean_size": 46.5}, "r²SCAN-D4 against ωB97M-V": {"on_each_member's_sign": {"agree": 2, "disagree": 0}, "on_each_pair's_order": {"agree": 1, "disagree": 0}, "mean_difference": 1.8, "mean_absolute_difference_as_percent_of_the_mean_size": 5.1, "mean_absolute_difference_in_changes_between_members_as_percent_of_their_mean_size": 69.8}, "ωB97M(2) against ωB97M-V": {"on_each_member's_sign": {"agree": 2, "disagree": 0}, "on_each_pair's_order": {"agree": 1, "disagree": 0}, "mean_difference": -2.25, "mean_absolute_difference_as_percent_of_the_mean_size": 1.9, "mean_absolute_difference_in_changes_between_members_as_percent_of_their_mean_size": 16.9}, "CCSD(T) against ωB97M-V": {"on_each_member's_sign": {"agree": 2, "disagree": 0}, "on_each_pair's_order": {"agree": 1, "disagree": 0}, "mean_difference": -2.15, "mean_absolute_difference_as_percent_of_the_mean_size": 1.8, "mean_absolute_difference_in_changes_between_members_as_percent_of_their_mean_size": 8.7}}}]}